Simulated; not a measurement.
{"formula": "Cs2LiGdBr6", "space_group": "Fm-3m", "property": "magnetic ground state among collinear orders", "method": {"name": "r²SCAN+rVV10", "program": "dft", "known_error": "On compounds whose moments are Gd's in our tests, it told rightly whether a magnet has a net moment or is an antiferromagnet in 74 of 88, and gave a net moment to 14 of the 68 antiferromagnets. Its competing phases and elements may have used any of our builds. Put on one zero, their energies agreed within 0.13 meV per atom in nine of ten, but about one magnetic run in fifty ended in another state."}, "notes": ["The moments are spins alone, and a site's is that within a sphere whose radius is about 0.4 of its atom's shortest bond.", "The gap of a halide in r²SCAN+rVV10 is typically 25 to 35% too narrow, by our tests."], "caution": "Some of these results are doubtful; see the notes after them.", "values": {"magnetic_order": "ferromagnetic", "kind_of_order_is_decided_in_this_method": false, "net_moment_μB_per_formula_unit": 7.0, "magnetisation_T": 0.24, "site_moments_μB": {"Gd": 6.96}, "list_of_orders": [{"order": "spins opposed in 2/3 of the Gd–Gd pairs at 7.78 Å", "energy_meV_per_magnetic_atom": -0.1}, {"order": "spins opposed in half of the Gd–Gd pairs at 7.78 Å", "energy_meV_per_magnetic_atom": -0.1}, {"order": "parallel spins", "energy_meV_per_magnetic_atom": 0}]}, "structure": {"cell": {"a": 11.004}, "sites": [["Cs", "8c", 0.25, 0.25, 0.25], ["Li", "4a", 0, 0, 0], ["Gd", "4b", 0.5, 0.5, 0.5], ["Br", "24e", 0.2457, 0, 0]], "relaxed_in": "r²SCAN+rVV10", "starting_structure": "a calculated one from the Open Quantum Materials Database"}, "ground_state": {"method": "r²SCAN+rVV10", "program": "dft", "energy_above_hull_meV_per_atom": 0}, "notes_on_the_results": {"notes": ["By their coarse meshes of k-points, the list's energies can be several meV off.", "The magnetic order is undecided, since the lowest states are too close to rank with confidence. One of them has opposed spins and no net moment, and the values are for another. The spins lie 7.8 Å or more apart and hardly couple, so they would be paramagnetic at all but the lowest temperatures.", "No state is clearly lower than this one, of those found from three collinear starts. The list's distances and energies, per Gd, are from rougher runs with fewer k-points, on the structure relaxed from parallel spins. With the full k-points, and relaxed only where that promised a gain, the best other state lies 0.1 meV per Gd lower. That is so slight that parallel spins are shown by convention."]}}